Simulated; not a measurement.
{"formula": "ScSiSe3", "space_group": "R-3", "property": "vacancy", "of": {"defect": "Sc vacancy", "ends_as": "another defect, in which one Si atom has moved into the empty site", "charge": 0}, "method": {"name": "r²SCAN+rVV10 supercell, relaxed in a fixed cell", "program": "dft", "known_error": "In 25 pure metals the vacancy's energy was 0.3 eV from the measured one on average and up to 1.1 eV off, and five vacancies other than O's in compounds with a gap were 0.2 to 1.1 eV too low; no alloy or metallic compound was checked, and of magnetic compounds only two oxides, whose O vacancies were 0.3 and 0.9 eV too high."}, "notes": ["It is in a supercell of 70 atoms that repeats every 11.9 Å.", "In the compound the chemical potential of Sc is at most its element's, and wherever it is lower, the vacancy costs less by as much.", "This functional tends to spread holes that may really be localised, with a distortion and a deep level, and no starting structure was made to localise a single one.", "Only the neutral defect was calculated, though in a crystal with a gap a charged one may cost less.", "The remaining notes are on the crystal's structure and ground state.", "The gap in r²SCAN+rVV10 is typically 20 to 30% too narrow, by our tests."], "values": {"formation_energy_with_its_atom_put_in_its_element_eV": 6.9, "the_same_with_no_atom_moved_eV": 7.96, "element_as": "hcp Sc (space group P6_3/mmc, ferromagnetic in r²SCAN+rVV10, unlike the real metal; the moments lower that metal by about 40 meV per Sc atom)", "change_of_net_moment_muB": null}, "structure": {"cell": {"a": 6.492, "c": 19.977}, "sites": [["Sc", "6c", 0, 0, 0.1664], ["Si", "6c", 0, 0, 0.4437], ["Se", "18f", -0.0004, 0.34, 0.5857]], "relaxed_in": "r²SCAN+rVV10", "starting_structure": "a guess, made by putting other elements into another crystal's structure, and relaxing or resizing it with learned potentials"}, "ground_state": {"method": "r²SCAN+rVV10", "program": "dft", "energy_above_hull_meV_per_atom": 0, "magnetic_order": "none"}, "notes_on_the_results": {"notes": ["Relaxing moves the nearest atoms: 6 Se by 0.14 to 0.24 Å inwards. One Si atom has left its own site and ends in the empty one. The distances that shorten by 0.4 Å or more, to under 3.6 Å, are 4 Se–Si from 3.60 to 2.48 Å, 1 Se–Si from 5.14 to 2.59 Å, 1 Se–Si from 4.32 to 2.61 Å, 1 Se–Si from 5.75 to 2.62 Å, 1 Se–Si from 6.38 to 2.62 Å, 1 Se–Se from 4.08 to 3.38 Å and 5 more, which may include new bonds. Further out, 2 Si move by 1.1 to 3.8 Å.", "It has no moment in this cell, where both spins share an odd number of electrons equally, though a lone vacancy would have at least one unpaired. The crystal's gap in r²SCAN+rVV10 is 1.46 eV, and the vacancy leaves 1.0 holes in the valence band or near it.", "A learned potential (PET-OMat) gave DFT its first guess. It also pushed the atoms around this vacancy to look for other minima, and the lowest that it reached in that way led DFT to a higher form. Four further starting structures for DFT had a new bond between two of the vacancy's anions. Those gave no clearly lower form. The potential also relaxed nearby atoms of other elements into the empty site. Only its lowest result was a further starting structure for DFT, with one Si moved in from 3.9 Å away. That led to the lowest form. No run began with a new bond between the anions around the site that the Si left, which might lower the form with the moved Si. A form with the site still empty could persist behind a barrier, which wasn't calculated. Such a search can miss a still lower form. Also relaxed: the same site from a pushed guess, 0.72 eV higher (its largest move is Se's 0.85 Å and its shortest new contact is Se–Se at 2.42 Å); the same site from its first guess, 0.85 eV higher (its largest move is Se's 0.12 Å). Part of that comparison is only on the relaxation's coarser k-points."]}, "run_times": {"this_property": ["The learned potential PET-OMat, relaxations of a supercell with a vacancy (69 atoms, 1 defect position): 36 s on 16 vCPUs (AMD EPYC).", "r²SCAN+rVV10 relaxation in a fixed cell, 14 runs (4 k-points): from 41 s (69 atoms, 6 steps) to 2.3 min (69 atoms, spin-polarised, 6 steps) on 16 vCPUs, summing to 19 min.", "r²SCAN+rVV10 single point, 15 runs (69 atoms): from 31 s (4 k-points, spin-polarised) to 4.4 min (3×3×3 k-mesh) on 16 vCPUs, summing to 21 min.", "r²SCAN+rVV10 single point, 7 runs: from 8 s (10 atoms, 28 k-points) to 6.5 min (69 atoms, 4 k-points, spin-polarised) on 4 vCPUs, summing to 15 min.", "Together these used 12 vCPU-hours.", "Its runs, timed or not, include those on the perfect crystal, but not any shared ones behind its element's energy.", "Besides those, the learned potential PET-OMat, relaxations with an atom of another element moved into the empty site: 9 min on 16 vCPUs (AMD EPYC), for 64 vacancies at once."]}}